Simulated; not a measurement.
{"formula": "Li2ZnMn3O8", "space_group": "P2_13", "property": "refractive index and optical absorption", "method": {"name": "r²SCAN+U by independent particles, moved to HSE06's gap, without excitons, local fields, phonons or spin–orbit coupling", "program": "dft", "known_error": "We have no test on magnets, and in our tests on 54 other crystals with direct gaps over 1.2 eV, it missed the refractive index measured below the gap by 3% on average."}, "notes": ["In a magnet one shift for all transitions is crude, and those within an ion's own shell, which colour many such crystals, are missing.", "The onsets share the error of HSE06's gap. In our tests on 44 magnetic insulators of 3d metals, HSE06 missed the measured gap, mostly an edge of absorption, by 0.7 eV on average, and was usually too wide.", "Coordinates of k are in the reciprocal axes of the conventional cell.", "The remaining notes are on the crystal's structure and ground state.", "In our tests on oxides, the gap in r²SCAN with a U missed measured ones by 0.5 eV on average, and was about as often too wide as too narrow.", "r²SCAN+U can choose the wrong magnetic order, or give one to a crystal that really has none."], "values": {"refractive_index_at_long_wavelengths": 2.25, "electronic_permittivity": 5.08, "refractive_index_at_589_nm": 2.35, "abbe_number": 17, "onset_of_direct_absorption_at_1_per_μm_eV": 3.74, "onset_above_band_gap_eV": 0.26, "onset_of_direct_absorption_at_10_per_μm_eV": 4.11, "direct_absorption_at_589_nm_per_μm": 0, "efficiency_of_an_ideal_solar_cell_0.5_μm_thick_by_direct_absorption_percent": 0.4}, "structure": {"cell": {"a": 8.162}, "sites": [["Li", "4a", 0.0037, 0.0037, 0.0037], ["Li", "4a", 0.6253, 0.6253, 0.6253], ["Zn", "4a", 0.2456, 0.2456, 0.2456], ["Mn", "12b", 0.125, 0.1287, 0.6267], ["O", "4a", 0.3853, 0.3853, 0.3853], ["O", "4a", 0.8647, 0.8647, 0.8647], ["O", "12b", 0.1006, 0.1274, 0.3914], ["O", "12b", 0.1215, 0.1499, 0.8559]], "relaxed_in": "r²SCAN+U (U = 1.7 eV on Mn)", "starting_structure": "a calculated one from the Materials Project"}, "ground_state": {"method": "r²SCAN+U", "program": "dft", "energy_above_hull_meV_per_atom": 0, "magnetic_order": "ferromagnetic"}, "notes_on_the_results": {"notes": ["Every transition is moved up by 1.33 eV, which makes the least direct gap 3.62 eV, as in HSE06. The band gap in HSE06 is 3.48 eV, and without phonons nothing is absorbed between the two.", "The transition across r²SCAN+U's least direct gap, at a point near k = (0.06, 0.04, 0.04), is weak: its Kane energy 2|p|²/m is 0.02 eV, as a mean over polarisations. That is summed over the 2 transitions within about 0.03 eV of the lowest. The first transition at that point whose mean Kane energy is 1 eV or more lies 0.82 eV higher.", "Up to 11 eV, the mean ε₂, smoothed by 0.1 eV, has a peak of 9.1 at 5.7 eV.", "The remaining notes are on the crystal's structure and ground state.", "The gap depends on the magnetic order: on the k-points of the final runs in r²SCAN+U, an order with opposed spins at +5.4 meV per Mn has a gap about 0.4 eV wider than the given order's."]}, "run_times": {"this_property": ["HSE06 single point with band energies (56 atoms, 3×3×3 k-mesh, bands at 5 k-points, spin-polarised): 2.4 min on 32 vCPUs (AMD EPYC).", "r²SCAN+U single point with independent-particle optics (56 atoms, 128 k-points, 433 bands, k·p interpolation between the k-points, spin-polarised): 3.3 min on 16 vCPUs (AMD EPYC).", "r²SCAN+U single point with independent-particle optics (56 atoms, 128 k-points, 1 k-point for the optics, 132 empty bands, spin-polarised): 3.2 min on 16 vCPUs (AMD EPYC).", "Together these used 3.0 vCPU-hours."]}}